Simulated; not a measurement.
{"what": "the Ga 2p XPS line, atom by atom", "series": ["the Ga 2p line in this stack, by the atom's bonds and depth, with typical atoms of the commonest and the most unlike bondings"], "stack": "In₀.₅Al₀.₅As on In₀.₅Ga₀.₅As(001)", "model": "The clean cell has 192 atoms and is 11.8 × 11.8 Å in the plane. It repeats 19 Å of In₀.₅Ga₀.₅As and 16 Å of In₀.₅Al₀.₅As, with no vacuum. The cell is a coherent (001) superlattice of 19 Å of In₀.₅Ga₀.₅As and 16 Å of In₀.₅Al₀.₅As, with InP's r²SCAN lattice constant in the plane (a = 5.907 Å). The In₀.₅Ga₀.₅As is stretched by 0.3%. The In₀.₅Al₀.₅As is stretched by 0.3%. An alloy is ordered, so that each site's four neighbours have their sublattice's mean composition, and its band edges differ somewhat from a random one's. It was built from the ideal lattices, and r²SCAN relaxed its atoms and its period.", "method": "XPS binding energies by ΔSCF in VASP 6.6.1, with plane waves to 420 eV and PAW potentials, in the screened hybrid HSE06, the meta-GGA r²SCAN and the GGA PBEsol, each self-consistent. A binding energy is the total energy with one core electron taken from one atom, less the ground state's, with the atoms held. The valence electrons relax about the hole. The hole is spherical and has no spin, and the other core electrons are frozen, so there are no multiplets, spin–orbit splittings, satellites or widths. The structures were relaxed beforehand in our DFT code's HSE06. The runs have the one k-point (¼, ¼, ¼). The electron leaves the cell, and the hole's periodic images are removed by this study's own solution of Komsa and Pasquarello's model, with the layers' calculated optical permittivities. That leaves a lone hole at its nearest interface, with the thick layer on each side going on for ever, and with any layer of under 8.5 Å between them as it is. No layer has free carriers. The PAW files are Al_GW, As_GW, Ga_d and In_d. VASP's warning from BRMIX comes once, as a charged cell's run starts from neutral atoms' densities, and is harmless there. Where mixing didn't settle, a run went on by direct minimisation, and any error from FEXCP is that first try's.", "known_errors": "Against measurements, this study's HSE06 values (r²SCAN's at metals) were off on average by 0.32 eV (28.4%) in 55 shifts of atoms at interfaces or defects (with the right sign in 50 of the 51 of 0.3 eV or more), 0.33 eV (12.1%) in 16 shifts between layers (with the right sign in 16 of the 16 of 0.3 eV or more) and 0.42 eV (42% of a typical shift of 1 eV) in 38 lines counted from another element's or from a metal's Fermi level. Our marks are 25% with nine right signs in ten for each of the first two groups, and 0.5 eV for the third. By those, the first misses. Without GeO₂'s values, whose miss led us to change Ge's PAW file, the first group was 0.29 eV (26.6%) off, and the first misses. 49 more measured values have no calculated one. A measured peak's assignment to a bonding is itself often inferred, and some were measured on another shell, as Ga's and Ge's 3d. Of the shifts in the first two groups, Ga's 6 were 0.39 eV (55%) off, too small. As a test of the frozen core, HSE06's shifts between gas molecules were set against all-electron ΔSCF in PySCF: Ga 2p was, on average over 2 shifts, 0.08 eV (5%) too large. In r²SCAN, a cell of twice the area moved six shifts in three clean stacks by up to 0.04 eV (4% of a shift of 1 eV), and a 4 × 4 mesh of k-points by up to 0.01. A shift between two layers includes this model's interface dipole. Its error can only be judged from the band offsets, which have the functional's own error too. In our DFT code's HSE06 its barrier for holes from In₀.₅Ga₀.₅As into In₀.₅Al₀.₅As, as a mean over its interfaces, is 0.00 eV (1%) over the median of 2 laboratories' measurements.", "conventions": "A shift is positive where the binding energy is higher, and counts from a layer's mean line in the clean stack: Ga 2p from that of the In₀.₅Ga₀.₅As. A mean line is that of the layer's regular inner atoms, with their mean initial state and the mean screening of up to three of them. A shift's initial-state part is that of the core's Kohn–Sham level in the ground state, and its final-state part is the rest, which comes from how the hole is screened. Each binding energy is calculated as a difference from the same line in a gas. A shift uses no measured value. The valence edge of In₀.₅Ga₀.₅As is its bulk's, at the layer's middle in the clean stack, in each functional's own bands, and a crystal's includes spin–orbit coupling. Its distance from this cell's last filled level is our DFT code's, with r²SCAN's for PBEsol. A measurement from the Fermi level is higher by that level's height over the edge. An IAO charge is an atom's charge in our DFT code's intrinsic atomic orbitals, in HSE06, without the hole. Atoms keep their numbers in the clean stack. A depth counts from the plane that divides two layers, which an interface's own atoms can lie on either side of. Interface 1 is the (001) interface of In₀.₅Ga₀.₅As under In₀.₅Al₀.₅As. Interface 2 is the (001) interface of In₀.₅Al₀.₅As under In₀.₅Ga₀.₅As.", "mean_lines": [{"line": "Ga 2p", "layer": "In₀.₅Ga₀.₅As", "inner_atoms": 16, "of_which_a_hole_counts_in_the_mean": 1, "shift_eV": "the zero", "Ga 2p binding energy from the valence edge of In₀.₅Ga₀.₅As, less that of gaseous GaCl₃ from the vacuum, eV": {"HSE06": -9.55, "r²SCAN": -9.33, "PBEsol": -9.05}, "standard_deviation_of_their_initial_state_shifts_in_PBEsol_eV": 0.0, "slope_of_the_layer's_initial_state_shifts_along_z_in_PBEsol_eV_per_nm": 0.0, "part of the line that is screening by the other layers, in the continuum model, eV": 0.0}], "atoms_with_a_hole": [{"atom": "Ga63", "place": "8.1 Å into the In₀.₅Ga₀.₅As from interface 1", "bonds_angstrom": {"As56": 2.488, "As51": 2.488, "As68": 2.489, "As71": 2.489}, "iao_charge": 0.11, "Ga 2p shift, eV": {"HSE06": 0.0, "r²SCAN": 0.0, "PBEsol": 0.0}, "parts_of_PBEsol's_shift_eV": {"initial_state": 0.0, "final_state": 0.0}}, {"atom": "Ga13", "place": "2.2 Å into the In₀.₅Ga₀.₅As from interface 2", "bonds_angstrom": {"As21": 2.488, "As17": 2.488, "As5": 2.488, "As1": 2.489}, "iao_charge": 0.11, "Ga 2p shift, eV": {"HSE06": 0.02, "r²SCAN": 0.03, "PBEsol": 0.02}, "parts_of_PBEsol's_shift_eV": {"initial_state": 0.0, "final_state": 0.02}}], "agreement_of_the_functionals_on_those_shifts": {"margin": 0.1, "all methods": {"on_each_atom's_sign": {"agree": 0, "disagree": 0, "too_close_to_tell": 2}, "on_each_pair's_order": {"agree": 0, "disagree": 0, "too_close_to_tell": 1}}, "r²SCAN against HSE06": {"on_each_atom's_sign": {"agree": 0, "disagree": 0, "too_close_to_tell": 2}, "on_each_pair's_order": {"agree": 0, "disagree": 0, "too_close_to_tell": 1}, "mean_difference": 0.005, "mean_absolute_difference_as_percent_of_the_mean_size": null, "mean_absolute_difference_in_changes_between_atoms_as_percent_of_their_mean_size": null}, "PBEsol against HSE06": {"on_each_atom's_sign": {"agree": 0, "disagree": 0, "too_close_to_tell": 2}, "on_each_pair's_order": {"agree": 0, "disagree": 0, "too_close_to_tell": 1}, "mean_difference": 0.0, "mean_absolute_difference_as_percent_of_the_mean_size": null, "mean_absolute_difference_in_changes_between_atoms_as_percent_of_their_mean_size": null}}, "PBEsol's initial-state shifts of all the Ga atoms, with no hole": [{"layer": "In₀.₅Ga₀.₅As", "bonded_to": "four As", "atoms": 24, "mean_eV": 0.0, "range_eV": [-0.01, 0.01]}], "median minutes for one hole on 32 CPUs, with each functional starting from the last one's orbitals": {"PBEsol": 5.3, "r²SCAN": 8.5, "HSE06": 32.5}, "run_times": ["single points of the ground state in VASP, in PBEsol, then r²SCAN, then HSE06 (192 atoms): 4,148 s on 32 vCPUs (AMD EPYC).", "single points with a core hole in VASP, in PBEsol, then r²SCAN, then HSE06, 2 runs (192 atoms): 2,638 to 2,914 s each on 32 vCPUs (AMD EPYC, Intel Xeon)."]}